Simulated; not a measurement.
{"formula": "ZnSiN2", "space_group": "Pna2_1", "property": "the gap's shift by zero-point motion and by warming, and its slope", "method": {"name": "the gap with temperature, starting from the crystal as relaxed in r²SCAN", "program": "VASP 6.6.1; our DFT code; the learned potential PET-OMAD; the learned potential PET-MAD", "settings": {"functional": "r2SCAN"}, "run_in": "r²SCAN", "by_quantity": ["band gap: r²SCAN's gap plus its shift to 300 K, by r²SCAN's harmonic phonons, and in part a learned potential's expansion of a structure that it relaxed and DFT didn't", "slope of the gap with temperature, zero-point shift of the gap: r²SCAN's harmonic phonons, and in part a learned potential's expansion of a structure that it relaxed and DFT didn't"], "in_general": "Second-order perturbation theory (Allen, Heine and Cardona, non-adiabatic) shifts the ground state's band edges by PBEsol's or r²SCAN's harmonic phonons, corrected for long polar waves. Thermal expansion comes from a learned potential, which relaxes the crystal itself, and its effect from the ground state's method. Anharmonicity, spin–orbit coupling and excitons are omitted. PBE's zero-point shifts mostly lie within 25% of measured ones (Miglio and others, 2020), and slopes are usually too gentle. A run that names no functional takes r²SCAN where the tool allows that for the crystal, and otherwise PBEsol. In our tests on 15 crystals, r²SCAN's zero-point shifts were 40% over measured ones at the median. PBEsol's shifts are ABINIT's or Quantum ESPRESSO 7.5's, with our own pseudopotentials. r²SCAN's are VASP's, from displaced supercells. Our scripts join the sums and work out α, the expansion, supercells' force constants and, outside ABINIT, the longest waves."}, "caution": "Some of these results are doubtful; see the notes after them.", "structure": {"cell": {"a": 5.235, "b": 6.254, "c": 5.022}, "sites": [["Zn", "4a", 0.0836, 0.1245, 0], ["Si", "4a", 0.0727, 0.6251, 0.001], ["N", "4a", 0.0555, 0.5988, 0.3469], ["N", "4a", 0.1077, 0.1519, 0.4055]], "relaxed_in": "r²SCAN", "starting_structure": "a calculated one from the Materials Project"}, "values": {"zero-point_shift_of_the_gap_with_r²SCAN's_phonons_in_meV": -389, "shift_of_the_gap_at_300_K_from_the_static_crystal's_with_r²SCAN's_phonons_in_meV": -468, "change_of_the_gap_with_temperature_near_300_K_with_r²SCAN's_phonons_in_meV/K": -0.52, "change_of_the_gap_with_temperature_near_300_K_at_a_fixed_lattice_with_r²SCAN's_phonons_in_meV/K": -0.408, "zero-point_shift_of_the_gap_at_a_fixed_lattice_with_r²SCAN's_phonons_in_meV": -322, "shift_of_the_gap_at_300_K_at_a_fixed_lattice_with_r²SCAN's_phonons_in_meV": -385, "band_gap_at_300_K_with_r²SCAN's_phonons_in_eV": 3.4, "Fröhlich_coupling_α_of_the_more_strongly_coupled_carrier_with_r²SCAN's_phonons": 1.7}, "notes_on_the_results": {"notes": ["The gap with temperature, by the non-adiabatic theory of Allen, Heine and Cardona in VASP, with r²SCAN's electrons and harmonic phonons in the ground state's own cell. Between the ground state's band edges this calculation has a gap of 3.91 eV.", "At a fixed lattice, zero-point motion moves the valence edge (at the zone-boundary point k = (0, 0.5, 0.5)) by +183 meV and the conduction edge (at Γ) by −139, and so the gap by −322. At 300 K these are +219, −166 and −385 meV.", "For comparison, the long-range field of polar phonons alone would bind a hole by 162 meV (α = 1.7, with ⟨√m⟩² = 1.9 electron masses), and an electron by 69 meV (α = 0.74, with ⟨√m⟩² = 0.35 electron masses). That is Fröhlich's αħω, with ε∞ = 4.8, ε₀ = 9.3 and a mean polar phonon of 94 meV. The Born charges and ε∞ are by perturbation theory in our DFT code, with r²SCAN.", "The phonons' mean energy is 62 meV. The atoms' root mean square displacements along one axis at 0 and 300 K are, in pm: N 4.7 and 5.9; Si 3.8 and 5.1; Zn 3.9 and 6.6.", "The thermal expansion is by the quasi-harmonic approximation to first order, in the learned potential PET-OMAD, on a structure that the potential relaxed and DFT didn't. Put on the ground state's own cell, it changes the volume by +0.84% at 0 K and +1.05% at 300 K, by which temperature it has changed a by +0.34%, b by +0.30% and c by +0.42%. In r²SCAN that moves the gap by −67 and −83 meV, with a slope of −0.112 meV/K near 300 K. A second learned potential, PET-MAD, gives its own expansion, likewise of a structure that it relaxed, by which the gap in r²SCAN moves by −65 and −80 meV, with a slope of −0.104 meV/K. Such potentials' expansions are typically 10 to 20% off measurement, and they often err on which axis expands more.", "In all, the gap lies −389 meV from the static crystal's at 0 K, and −468 meV at 300 K. Near 300 K it changes by −0.520 meV/K: −0.408 by vibrations and −0.112 by expansion. With r²SCAN's static gap of 3.87 eV, that leaves 3.40 eV at 300 K.", "The phonons were calculated in one supercell, of 64 atoms and with one wave vector for its electrons, and interpolated to a mesh of 14×12×16, with a correction for longer polar waves. Halving that mesh moves the shifts at 0 and 300 K by 10 and 6 meV, and the slope by 0.02 meV/K. The sum's broadening, of 20 meV, makes the polar phonons' part of the slope a tenth or two too steep. The interpolation has the atoms' dipoles but not their quadrupoles, which overstates the piezoelectric coupling to sound, and can steepen the gap's fall by a few hundredths of a meV/K."], "on_the_method": {"caveats": ["A second learned potential, PET-MAD, gives its own expansion, likewise of a structure that it relaxed, by which the gap in r²SCAN moves by −65 and −80 meV, with a slope of −0.104 meV/K. Such potentials' expansions are typically 10 to 20% off measurement, and they often err on which axis expands more."]}}, "run_times": {"this_calculation": ["Our DFT code, r²SCAN single point, 8 runs (16 atoms): from 8 s (72 k-points) to 20 s (240 k-points) on 4 vCPUs, summing to 2.4 min.", "Our DFT code, r²SCAN DFPT permittivity and Born charges with their ground state (16 atoms, 72 k-points, further k-points of its own for the field's response): 11 s on 16 vCPUs (AMD EPYC).", "The learned potential PET-OMAD, relaxation, and quasi-harmonic phonons in supercells (16-atom unit cell): 2.5 min on 4 vCPUs (Intel Xeon).", "Our DFT code, r²SCAN single point with band energies, 10 runs (16 atoms, 72 k-points): from 9 s (bands at 7 k-points) to 15 s (bands at 57 k-points) on 4 vCPUs, summing to 2.2 min.", "The learned potential PET-MAD, relaxation, and quasi-harmonic phonons in supercells (16-atom unit cell): 2.8 min on 4 vCPUs (Intel Xeon)."]}}